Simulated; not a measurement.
{"formula": "Y3Ni4Zn4", "space_group": "Immm", "property": "plasma frequency and Fermi velocity", "method": {"name": "r²SCAN", "program": "The DFT code and BoltzTraP2 26.3.1", "known_error": "In our tests on 28 metals, its plasma frequencies missed the measured ones by 13% in the median and were mostly too high, most of all in the magnets Fe and FeSn, at 1.7 and 2.6 times the measured."}, "notes": ["BoltzTraP2 interpolated the bands from 1483 irreducible k-points. The sums over the Fermi surface are at 300 K, without spin–orbit coupling. The plasma frequency is Drude's, unscreened. All electrons are taken to have one mean free path λ, which isn't calculated. Correlations that make electrons heavier are left out."], "values": {"plasma_frequency_eV": 3.5, "rms_fermi_velocity_1e5_m_per_s": 4.0, "resistivity_times_mean_free_path_1e-16_ohm_m2": 17.0, "lowest_plasma_frequency_eV": 2.71, "highest_plasma_frequency_eV": 4.59, "resistivity_times_mean_free_path_along_best_axis_1e-16_ohm_m2": 10.5, "resistivity_times_mean_free_path_along_worst_axis_1e-16_ohm_m2": 26.4}, "structure": {"cell": {"a": 3.988, "b": 6.933, "c": 13.357}, "sites": [["Y", "2a", 0, 0, 0], ["Y", "4j", 0.5, 0, 0.3713], ["Ni", "4h", 0, 0.1717, 0.5], ["Ni", "4i", 0, 0, 0.2186], ["Zn", "8l", 0, 0.3108, 0.3302]], "relaxed_in": "r²SCAN", "starting_structure": "a calculated one from the Alexandria database"}, "ground_state": {"method": "r²SCAN", "program": "dft", "energy_above_hull_meV_per_atom": 46, "magnetic_order": "none"}, "notes_on_the_results": {"notes": ["The plasma frequency is 4.59 eV along a, 2.90 along b and 2.71 along c, with a root mean square of 3.50. On their own k-mesh, these sums have 0.49 states per eV and atom at the Fermi level.", "The resistivity times λ is 10.5 × 10⁻¹⁶ Ω m² along a, 23.2 along b and 26.4 along c, with a harmonic mean of 17.0."]}, "run_times": {"this_property": ["r²SCAN single point with band energies, 8 runs (11 atoms, 240 k-points): from 7 s (bands at 77 k-points) to 23 s (bands at 320 k-points) on 16 vCPUs (AMD EPYC), summing to 2.3 min.", "BoltzTraP2, band interpolation and Boltzmann transport, 4 runs (11 atoms, 8 bands): from 4 s (77 irreducible k-points) to 13 s (1,483 irreducible k-points) on 4 vCPUs (AMD EPYC), summing to 28 s.", "Together these used 39 vCPU-minutes."]}}